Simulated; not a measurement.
{"formula": "YbCu5", "space_group": "P6/mmm", "property": "electric field gradients and quadrupole couplings", "method": {"name": "r²SCAN", "program": "dft", "known_error": "In our tests on 74 crystals, 83 quadrupole couplings of various elements lay typically 10% from the measured ones, and within 25% four times in five, though small ones can be far off."}, "notes": ["The gradients are for atoms at rest. Vzz is the tensor's principal value of largest size. A coupling is the size of eQVzz/h, for the isotope's tabulated quadrupole moment Q (Stone, IAEA, INDC(NDS)-0833, 2021). A site's number counts its element's sites in the structure's order.", "Spin–orbit coupling is left out, which can move the gradients at and beside Yb. In our tests it moved some heavy elements' by next to nothing, and Bi's in Bi₂Se₃ by over half.", "The remaining notes are on the crystal's structure and ground state.", "r²SCAN binds trivalent Yb too weakly, by about 0.6 eV for each Yb atom beyond its usual error, and divalent YbCl₂ by 0.4, in our tests against measurement. It also puts Yb's filled 4f levels too high, which narrows the gap of a compound of divalent Yb or closes it."], "caution": "The crystal's structure or ground state is in some doubt; see the notes after the results.", "structure": {"cell": {"a": 4.999, "c": 4.011}, "sites": [["Yb", "1a", 0, 0, 0], ["Cu", "2c", "1/3", "2/3", 0], ["Cu", "3g", 0.5, 0, 0.5]], "relaxed_in": "r²SCAN", "starting_structure": "a calculated one from the Alexandria database"}, "values": {"sites": {"Yb": {"Vzz_1e21_V_per_m2": null}, "Cu1": {"Vzz_1e21_V_per_m2": -3.58, "asymmetry": 0.0, "Vzz_axis": "along c", "isotope": "63Cu", "quadrupole_coupling_size_MHz": 19.1, "highest_NQR_line_MHz": 9.53}, "Cu2": {"Vzz_1e21_V_per_m2": 4.72, "asymmetry": 0.62, "Vzz_axis": "at right angles to c", "isotope": "63Cu", "quadrupole_coupling_size_MHz": 25.1, "highest_NQR_line_MHz": 13.3}}}, "ground_state": {"method": "r²SCAN", "program": "dft", "energy_above_hull_meV_per_atom": 0, "magnetic_order": "none"}, "notes_on_the_results": {"notes": ["In 10²¹ V/m², Vzz comes out as +11.6 (asymmetry 0.00) at Yb. That isn't given as a value, since the f shell may be partly filled, and this calculation can't be relied on for which of its orbitals are filled.", "By Löwdin's projections, Cu1's d orbitals hold 9.76 electrons, and dxy + dx²−y² − (dxz + dyz)/2 − dz² is +0.02, with z along the axis of Vzz; Cu2's d orbitals hold 9.76 electrons, and dxy + dx²−y² − (dxz + dyz)/2 − dz² is −0.02, with z along the axis of Vzz. These counts move charge from anions to cations, so they compare only between sites with like neighbours, and to about 0.03 electron. A positive imbalance makes Vzz more positive, but uneven p orbitals, which aren't counted, often outweigh it.", "The remaining notes are on the crystal's structure and ground state.", "Learned potentials relaxed some other structures of this formula and put them higher, and DFT didn't calculate them, so one may still be lower.", "Spin–orbit coupling takes the ground state's density of states at the Fermi level from 0.64 to 1.14 per eV per atom. So large a change may come from a sharp peak, and is then unreliable."]}, "run_times": {"this_property": ["r²SCAN single point with electric field gradients, 2 runs (6 atoms): 69 s (2,704 k-points) and 1.8 min (5,780 k-points) on 4 vCPUs (Intel Xeon).", "r²SCAN single point (6 atoms, 1,200 k-points): 35 s on 4 vCPUs (Intel Xeon).", "Together these used 14 vCPU-minutes."]}}